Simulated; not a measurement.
{"formula": "Sr3Si4P6", "space_group": "P2_1/m", "property": "dielectric response", "method": {"name": "r²SCAN perturbation theory, at 0 K", "program": "dft", "known_error": "In our tests against measurements, in r²SCAN, electronic permittivities of main-group and closed-shell compounds were typically 4% too high (65 crystals)."}, "notes": ["In our tests on crystals that have gaps under 1.5 eV and no Pb or Bi, the electronic permittivity was up to 40% off.", "The indices and the reflectance, at normal incidence, hold well below the gap and above the vibrations, and the polarisability is by Clausius and Mossotti's relation. A single permittivity is a mean over directions, and the single index and the reflectance follow from the mean electronic permittivity. The principal indices are listed lowest first, and the birefringence is their spread.", "Tensors have x along a and y in the plane of a and b, and a Born tensor is that of the atom at its site's listed position, with a row for each direction of the field. An element's sites are numbered in the structure's order.", "The listed frequencies are harmonic, at Γ and transverse, with each degenerate set given once, and a negative one is imaginary. Stability away from Γ wasn't calculated."], "caution": "Some of these results are doubtful; see the notes after them.", "structure": {"cell": {"a": 7.423, "b": 7.205, "c": 11.153, "beta": 99.62}, "sites": [["Sr", "2e", 0.0025, 0.25, 0.0119], ["Sr", "2e", 0.4143, 0.25, 0.6546], ["Sr", "2e", 0.9087, 0.25, 0.6413], ["Si", "2e", 0.3217, 0.25, 0.3054], ["Si", "2e", 0.8312, 0.25, 0.3061], ["Si", "4f", 0.4765, 0.5773, 0.9067], ["P", "2e", 0.1083, 0.25, 0.428], ["P", "2e", 0.6049, 0.25, 0.4237], ["P", "4f", 0.1957, 0.0011, 0.8151], ["P", "4f", 0.2879, 0.5009, 0.1842]], "relaxed_in": "r²SCAN", "starting_structure": "a guess, made by putting other elements into another crystal's structure, and relaxing or resizing it with learned potentials"}, "values": {"static_permittivity": null, "electronic_permittivity": 8.44, "ionic_permittivity": null, "refractive_index": 2.91, "principal_refractive_indices": [2.845, 2.846, 3.022], "birefringence": 0.177, "reflectance_below_the_gap": 0.238, "electronic_polarisability_Å3_per_formula_unit": 50.0, "static_permittivity_tensor": null, "electronic_permittivity_tensor": [[9.13, 0, 0.01], [0, 8.09, 0], [0.01, 0, 8.1]], "born_charges_e": [{"site": "Sr1", "mean": 2.79, "tensor": [[3.22, 0, 0], [0, 2.5, 0], [0, 0, 2.64]]}, {"site": "Sr2", "mean": 2.56, "tensor": [[1.76, 0, -0.01], [0, 2.92, 0], [-0.01, 0, 2.99]]}, {"site": "Sr3", "mean": 2.99, "tensor": [[2.86, 0, 0.01], [0, 2.82, 0], [0.01, 0, 3.3]]}, {"site": "Si1", "mean": 2.25, "tensor": [[2.78, 0, -0.78], [0, 1.96, 0], [-0.1, 0, 2.03]]}, {"site": "Si2", "mean": 2.19, "tensor": [[2.69, 0, 0.78], [0, 1.91, 0], [0.1, 0, 1.96]]}, {"site": "Si3", "mean": 0.96, "tensor": [[1.6, 0, 0.01], [0, 0.39, -0.34], [0, 0.35, 0.89]]}, {"site": "P1", "mean": -2.7, "tensor": [[-3.62, 0, 0.05], [0, -1.67, 0], [0.07, 0, -2.8]]}, {"site": "P2", "mean": -2.45, "tensor": [[-2.94, 0, -0.06], [0, -1.65, 0], [-0.07, 0, -2.78]]}, {"site": "P3", "mean": -2.38, "tensor": [[-2.48, 0.39, -0.47], [0.23, -2.39, -0.36], [-0.11, -0.04, -2.28]]}, {"site": "P4", "mean": -2.39, "tensor": [[-2.49, 0.38, 0.47], [0.22, -2.39, 0.36], [0.11, 0.04, -2.28]]}], "infrared_active_frequencies_cm-1": [-75, -28, 73, 85, 86, 96, 108, 118, 123, 126, 139, 145, 158, 162, 181, 194, 202, 206, 211, 241, 246, 254, 291, 311, 353, 365, 408, 412, 418, 435, 441, 442, 447, 484, 486, 499], "permittivity_that_each_adds": null, "other_optical_frequencies_cm-1": [-24, 31, 65, 71, 78, 88, 90, 96, 104, 121, 141, 142, 143, 159, 168, 175, 175, 187, 203, 216, 239, 239, 245, 252, 304, 351, 363, 381, 407, 416, 434, 441, 451, 466, 490, 492, 498, 504, 514], "highest_polar_longitudinal_frequency_cm-1": 517}, "ground_state": {"method": "r²SCAN", "program": "dft", "energy_above_hull_meV_per_atom": 3, "magnetic_order": "none"}, "notes_on_the_results": {"notes": ["The least direct gap is only 0.80 eV in r²SCAN, whose gaps are usually too narrow, so the electronic permittivity and the figures that grow with it may be too large. In our tests r²SCAN's ε∞ was 7% above measurement in GaAs, but 29% in Cu₂O, whose band edge has d states.", "The static permittivity is too unsure to count as a result. A vibration at Γ is imaginary, at 75i cm⁻¹, so in r²SCAN the crystal would distort, unless zero-point motion or heat holds it. The ions' response holds only at a minimum. Moving the atoms along the vibration at 75i cm⁻¹ would lower the space group to P2_1. From the electrons and the real vibrations alone, the static permittivity would be 11.6 along b, and from 13.9 to 14.9 in the plane of a and c, with a mean of 13.5. That leaves out a polar vibration that came out imaginary or at zero, so a real crystal's value may be far higher for a field along that vibration's dipole.", "The lowest optical vibration's kinetic energy is 70% P and 23% Sr, and the highest one's 66% Si and 34% P.", "By site, the lowest vibration's kinetic energy is 36% P1, 23% P2 and 16% Sr3.", "The structure's symmetry forbids piezoelectricity.", "The remaining notes are on the crystal's structure and ground state.", "At its size, the gap in r²SCAN is typically 20 to 40% too narrow, by our tests, and can be under half the real one."]}, "run_times": {"this_property": ["r²SCAN DFPT Γ-point phonons, permittivity and Born charges with their ground state (26 atoms, 48 k-points, 144-point k-mesh for the density and further k-points of its own for the field's response): 9.7 min on 16 vCPUs (Intel Xeon)."]}}